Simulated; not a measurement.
{"formula": "Sr2CaAlO4F", "space_group": "Fmmm", "property": "dielectric response", "method": {"name": "r²SCAN perturbation theory, at 0 K", "program": "dft", "known_error": "In our tests against measurements, in r²SCAN, electronic permittivities of main-group and closed-shell compounds were typically 4% too high (65 crystals), and static ones under 20 were 4% off (85, mostly measured at room temperature)."}, "notes": ["The indices and the reflectance, at normal incidence, hold well below the gap and above the vibrations, and the polarisability is by Clausius and Mossotti's relation. A single permittivity is a mean over directions, and the single index and the reflectance follow from the mean electronic permittivity. The principal indices are listed lowest first, and the birefringence is their spread.", "Tensors have x along a and y in the plane of a and b, and a Born tensor is that of the atom at its site's listed position, with a row for each direction of the field. An element's sites are numbered in the structure's order.", "The listed frequencies are harmonic, at Γ and transverse, with each degenerate set given once. Stability away from Γ wasn't calculated.", "The remaining notes are on the crystal's structure and ground state.", "The gap in r²SCAN is typically 20 to 30% too narrow, by our tests."], "values": {"static_permittivity": 15.8, "electronic_permittivity": 3.21, "ionic_permittivity": 12.6, "refractive_index": 1.79, "principal_refractive_indices": [1.786, 1.793, 1.794], "birefringence": 0.008, "reflectance_below_the_gap": 0.08, "electronic_polarisability_Å3_per_formula_unit": 12.2, "static_permittivity_tensor": [[15.6, 0, 0], [0, 17.0, 0], [0, 0, 14.9]], "electronic_permittivity_tensor": [[3.21, 0, 0], [0, 3.22, 0], [0, 0, 3.19]], "born_charges_e": [{"site": "Sr1", "mean": 2.46, "tensor": [[2.53, 0, 0], [0, 2.57, 0], [0, 0, 2.26]]}, {"site": "Sr2", "mean": 2.44, "tensor": [[2.2, 0, 0], [0, 2.68, 0], [0, 0, 2.45]]}, {"site": "Ca", "mean": 2.41, "tensor": [[2.61, 0, 0], [0, 2.12, 0], [0, 0, 2.51]]}, {"site": "Al", "mean": 2.44, "tensor": [[2.34, 0, 0], [0, 2.26, 0], [0, 0, 2.72]]}, {"site": "O1", "mean": -2.1, "tensor": [[-1.87, 0, 0], [0, -2.24, -0.27], [0, -0.23, -2.18]]}, {"site": "O2", "mean": -2.1, "tensor": [[-2.23, 0, 0.25], [0, -1.89, 0], [0.22, 0, -2.18]]}, {"site": "F", "mean": -1.36, "tensor": [[-1.49, -0.06, 0], [-0.09, -1.37, 0], [0, 0, -1.22]]}], "infrared_active_frequencies_cm-1": [104, 120, 127, 153, 171, 173, 188, 206, 214, 218, 237, 243, 254, 264, 323, 358, 364, 425, 446, 460, 691, 696, 741, 765], "permittivity_that_each_adds": [1.05, 1.11, 1.78, 0.68, 0.0, 1.88, 2.43, 0.04, 0.09, 0.14, 1.73, 0.67, 0.02, 0.02, 0.11, 0.02, 0.15, 0.11, 0.09, 0.02, 0.16, 0.02, 0.15, 0.16], "other_optical_frequencies_cm-1": [88, 94, 96, 127, 131, 141, 161, 164, 173, 185, 188, 208, 222, 254, 258, 271, 288, 303, 362, 433, 436, 445, 507, 679, 693, 728, 767], "highest_polar_longitudinal_frequency_cm-1": 839}, "structure": {"cell": {"a": 9.25, "b": 9.504, "c": 10.973}, "sites": [["Sr", "8f", 0.25, 0.25, 0.25], ["Sr", "8h", 0, 0.1674, 0], ["Ca", "8g", 0.3316, 0, 0], ["Al", "8i", 0, 0, 0.2496], ["O", "16m", 0, 0.1404, 0.3543], ["O", "16n", 0.1475, 0, 0.1455], ["F", "8e", 0.25, 0.25, 0]], "relaxed_in": "r²SCAN", "starting_structure": "a calculated one from the Materials Project"}, "ground_state": {"method": "r²SCAN", "program": "dft", "energy_above_hull_meV_per_atom": 15, "magnetic_order": "none"}, "notes_on_the_results": {"notes": ["Of the 12.6 that the ions add to the mean permittivity, 2.43 comes from the vibration at 188 cm⁻¹ (kinetic energy 33% F, 24% Ca, 22% O and 16% Sr), 1.88 from that at 173 cm⁻¹ (40% O, 22% Sr, 19% F and 11% Ca) and 1.78 from that at 127 cm⁻¹ (67% Sr and 21% F). The lowest vibration that adds 0.1 or more is at 104 cm⁻¹ (86% Sr), and adds 1.05. The polar vibrations' mean frequency, weighted by what each adds and taken over inverse squares, is 159 cm⁻¹.", "The lowest optical vibration's kinetic energy is 92% Sr, and the highest one's 64% O and 36% Al.", "The structure's symmetry forbids piezoelectricity."]}, "run_times": {"this_property": ["r²SCAN DFPT Γ-point phonons, permittivity and Born charges with their ground state (18 atoms, 4×4×4 k-mesh, further k-points of its own for the field's response): 73 s on 16 vCPUs (Intel Xeon)."]}}